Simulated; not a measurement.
{"formula": "K2B2Se7", "space_group": "C2/c", "property": "orbital make-up of the electronic states", "method": {"name": "r²SCAN+rVV10, with Löwdin's projections of the states", "program": "our DFT code", "known_error": "In our tests on 61 crystals, our DFT code and VASP agreed within 0.05 eV on a centre and 1 point on a share nine times in ten, but another choice of orbitals often changes a share by 10 to 60% of itself, and typically moves a centre by 0.1 eV, or by 0.3 for an early metal's d and 0.7 for a metal's p."}, "notes": ["Our DFT code projects the states on free atoms' orbitals, made orthogonal by Löwdin's method, and our own script averages over energy, so counts and shares are approximate.", "A shell's centre is the mean energy of the middle 80% of its filled states, over all its element's atoms, and its marks are the means around their 10% and 90% points. Its count includes its share of the bonds, so a formally empty shell has one too.", "Energies are from the valence-band top, and states are counted down to −17 eV. A shell may have gaps between its marks, so its centre is a mean and needn't be a level. Weight in a distant band can pull a mark far out, and the centre too.", "The shares of the highest filled and the lowest empty state are means over any states that are degenerate with them. Those within 0.3 eV can differ, since a flatter band nearby can outweigh that state.", "The rest of the states lies in shells that aren't named, such as most elements' outer s, or in no orbital, as between the atoms. Most metals' empty p shells aren't projected on, so their neighbours' counts and shares take in part of that weight.", "These states are calculated without spin–orbit coupling, which would split Se 4p.", "The remaining notes are on the crystal's structure and ground state.", "The gap in r²SCAN+rVV10 is typically 20 to 30% too narrow, by our tests."], "structure": {"cell": {"a": 15.481, "b": 7.004, "c": 12.122, "beta": 120.4}, "sites": [["K", "8f", 0.1026, 0.2237, 0.0215], ["B", "8f", 0.1167, 0.2743, 0.348], ["Se", "4e", 0, 0.4643, 0.25], ["Se", "8f", 0.0828, 0.0069, 0.2677], ["Se", "8f", 0.1288, 0.3, 0.5231], ["Se", "8f", 0.2303, 0.3874, 0.3302]], "relaxed_in": "r²SCAN+rVV10", "starting_structure": "a measured one from the Crystallography Open Database"}, "values": {"filled_shells": {"K 3p": {"electrons_per_atom": 6.0, "centre_eV": -13.37, "lower_mark_eV": -13.5, "upper_mark_eV": -13.3}, "B 2p": {"electrons_per_atom": 2.4, "centre_eV": null, "lower_mark_eV": null, "upper_mark_eV": -1.9}, "Se 4p": {"electrons_per_atom": 4.3, "centre_eV": -2.59, "lower_mark_eV": -6.3, "upper_mark_eV": -0.4}}, "shares_within_0.3_eV_of_the_valence_band_top_percent": {"Se 4p": 94, "B 2p": 2, "the rest": 3}, "shares_within_0.3_eV_of_the_conduction_band_bottom_percent": {"Se 4p": 77, "B 2p": 5, "the rest": 18}, "shares_of_the_highest_filled_state_percent": {"Se 4p": 96, "B 2p": 1, "the rest": 3}, "shares_of_the_lowest_empty_state_percent": {"Se 4p": 73, "B 2p": 6, "the rest": 21}}, "ground_state": {"method": "r²SCAN+rVV10", "program": "our DFT code", "energy_above_hull_meV_per_atom": 0, "magnetic_order": "none"}, "notes_on_the_results": {"notes": ["Part of B 2p lies far down, among the s bands, which pull its lower mark down to −13.6 eV, and can pull its centre too, which comes out at −5.89 eV, so neither is given as a value.", "The highest energy at which K 3p holds most of the states is −13.17 eV, with no empty range between that and the next filled states."]}, "run_times": {"this_property": ["Our DFT code, r²SCAN+rVV10 single point with density of states (22 atoms, 4×4×4 k-mesh, 9×9×9 k-mesh for the density of states): 1.8 min on 16 vCPUs (AMD EPYC)."]}}